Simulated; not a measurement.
{"formula": "GeO2", "space_group": "C2/c", "property": "band gap", "method": {"name": "HSE06, without phonons or spin–orbit coupling, but for the values that name the coupling", "program": "dft", "known_error": "In our tests on crystals other than halides to which it gave 4 to 6 eV, HSE06 missed 14 measured band gaps by 0.4 eV on average, nearly always too narrow, and 28 edges of absorption by as much, either way."}, "notes": ["Coordinates of k are in the reciprocal axes of the conventional cell."], "values": {"band_gap_eV": 5.55, "gap_type": "indirect", "valence_top_at": "zone-boundary point k = (0.5, 0.5, −0.5)", "conduction_bottom_at": "Γ", "least_direct_gap_eV": 5.71, "least_direct_gap_at": "Γ", "band_gap_with_spin_orbit_eV": 5.56}, "measured": ["Measured on GeO2 (rutile, P42/mnm): band gap 4.68 eV.", "Measured on GeO2 (rutile, P42/mnm): band gap 4.6 eV.", "Measured on GeO2 (rutile, P42/mnm): band gap 4.68 eV (10 K, optical absorption)."], "structure": {"cell": {"a": 11.933, "b": 8.249, "c": 5.044, "beta": 112.31}, "sites": [["Ge", "8f", 0.1391, 0.1152, 0.8149], ["O", "4c", 0.25, 0.25, 0], ["O", "4e", 0, 0.7911, 0.25], ["O", "8f", 0.1525, 0.0711, 0.4895]], "relaxed_in": "r²SCAN", "starting_structure": "a calculated one from the Alexandria database"}, "ground_state": {"method": "r²SCAN", "program": "dft", "energy_above_hull_meV_per_atom": 114, "band_gap_eV": 4.33, "magnetic_order": "none"}, "notes_on_the_results": {"notes": ["The gap with spin–orbit coupling is HSE06's, plus the 0.01 eV that the coupling adds to the gap in r²SCAN on this structure.", "The remaining notes are on the crystal's structure and ground state.", "The crystal lies 114 meV per atom above another structure of this formula, one from the Materials Project in space group P4_2/mnm."]}, "run_times": {"this_property": ["HSE06 single point with band energies (12 atoms, 30 k-points, bands at 4 k-points): 14 s on 16 vCPUs (AMD EPYC).", "r²SCAN+SOC single point with band energies (12 atoms, 36 k-points, with a search for the band edges over many further k-points): 16 s on 16 vCPUs (Intel Xeon).", "Together these used 8.0 vCPU-minutes.", "Of these, the runs added for a study of the band edges with spin–orbit coupling (methods run: r²SCAN+SOC) used 4.3 vCPU-minutes.", "A calculation may also rest on runs that weren't added for it."]}}